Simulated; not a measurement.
{"formula": "LiAl2(OH)6Br", "space_group": "P6_3/mcm", "property": "effective masses", "method": {"name": "r²SCAN+rVV10 without spin–orbit coupling or phonons, as the bare bands' conductivity masses, averaged over each edge's carriers at 300 K", "program": "The DFT code and BoltzTraP2 26.3.1", "known_error": "We have no test on bands as narrow as its holes', whose masses depend strongly on the functional, and whose real carriers often hop as small polarons, while in our tests the electrons' masses of 12 semiconductors were 8% off HSE06's."}, "notes": ["A carrier's mass is the harmonic mean over directions.", "The distance to the next band is the least at one k-point, among the states within 0.1 eV of the edge.", "The calculated cell is nearly 3 copies of a smaller one. That folds the bands, so the next band can be the same one, brought from another wavevector.", "The remaining notes are on the crystal's structure and ground state.", "The gap in r²SCAN+rVV10 is typically 20 to 30% too narrow, by our tests."], "structure": {"cell": {"a": 5.078, "c": 14.88}, "sites": [["Li", "2b", 0, 0, 0], ["Al", "4d", "1/3", "2/3", 0], ["O", "12k", 0.3653, 0, 0.0653], ["H", "12k", 0.3199, 0, 0.1285], ["Br", "2a", 0, 0, 0.25]], "relaxed_in": "r²SCAN+rVV10", "starting_structure": "a calculated one from the Materials Project"}, "values": {"electron_mass_mₑ": 0.5, "electron_masses_by_direction_mₑ": {"in the ab plane": 0.47, "along c": 0.57}, "electron_density_of_states_mass_mₑ": 0.49, "effective_density_of_conduction_states_at_300_K_per_cm3": 8.7e+18, "distance_to_the_next_conduction_band_eV": 0.37, "hole_mass_mₑ": 5.2, "hole_masses_by_direction_mₑ": {"in the ab plane": 6.5, "along c": 3.7}, "hole_density_of_states_mass_mₑ": 7.8, "effective_density_of_valence_states_at_300_K_per_cm3": 5.5e+20, "distance_to_the_next_valence_band_eV": 0.0}, "ground_state": {"method": "r²SCAN+rVV10", "program": "dft", "energy_above_hull_meV_per_atom": 0, "magnetic_order": "none"}, "notes_on_the_results": {"notes": ["Two bands meet at the valence top, to within 5 meV."]}, "run_times": {"this_property": ["r²SCAN+rVV10 single point with band energies, 6 runs (32 atoms, 50 k-points): from 6 s (bands at 20 k-points) to 27 s (bands at 320 k-points) on 16 vCPUs (Intel Xeon), summing to 88 s.", "BoltzTraP2, band interpolation and Boltzmann transport (32 atoms, 8 bands, 205 irreducible k-points): 14 s on 4 vCPUs (AMD EPYC).", "Together these used 24 vCPU-minutes."]}}